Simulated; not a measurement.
{"formula": "Y3MnNi8", "space_group": "R3m", "property": "relaxed structure and formation energy", "method": {"name": "r²SCAN", "program": "dft", "known_error": "On magnetic metals in our tests, it missed measured formation enthalpies by 0.08 eV per atom and volumes by 2% on average. Its competing phases and elements may have used any of our builds. Put on one zero, their energies agreed within 0.13 meV per atom in nine of ten, but about one magnetic run in fifty ended in another state."}, "notes": ["A learned potential took the relaxation's first steps, and DFT finished it. No distortion of lower symmetry was looked for, except any that an order of spins or orbitals brings, so the crystal may be unstable against one.", "The hull is built from a list of measured and predicted phases of these elements, in the same method. Most of those were relaxed by a learned potential and then loosely by DFT, which in a few left the potential's cell as it was.", "In our tests the cohesive energies of 22 transition metals missed by 0.4 eV per atom on average, and a compound carries its elements' errors in proportion.", "The states at the Fermi level are averaged over about 0.1 eV.", "A label such as Y1 counts that element's sites, in the structure's order.", "The formation energy is relative to hcp Y (ferromagnetic in r²SCAN, unlike the real metal; the moments lower that metal by about 40 meV per Y atom), antiferromagnetic δ-Mn (lower in r²SCAN than its usual form) and ferromagnetic fcc Ni.", "Our list of phases has no other structure of this formula, so none was compared.", "r²SCAN can give a metal moments that are too large, or that the real one lacks, and can choose the wrong order."], "structure": {"cell": {"a": 4.951, "c": 24.34}, "sites": [["Y", "3a", 0, 0, 0], ["Y", "3a", 0, 0, 0.1284], ["Y", "3a", 0, 0, 0.5129], ["Mn", "3a", 0, 0, 0.6346], ["Ni", "3a", 0, 0, 0.3171], ["Ni", "3a", 0, 0, 0.8175], ["Ni", "9b", 0.1681, 0.8319, 0.3993], ["Ni", "9b", 0.168, 0.832, 0.9025]], "relaxed_in": "r²SCAN", "before_relaxation": {"source": "a calculated one from the Alexandria database", "space_group": "R3m", "cell": {"a": 4.996, "c": 24.542}, "sites": [["Y", "3a", 0, 0, 0], ["Y", "3a", 0, 0, 0.1286], ["Y", "3a", 0, 0, 0.5135], ["Mn", "3a", 0, 0, 0.6356], ["Ni", "3a", 0, 0, 0.3172], ["Ni", "3a", 0, 0, 0.8176], ["Ni", "9b", 0.1681, 0.8319, 0.3993], ["Ni", "9b", 0.1678, 0.8322, 0.9025]]}}, "values": {"formation_energy_eV_per_atom": -0.339, "energy_above_hull_meV_per_atom": 14, "cohesive_energy_eV_per_atom": 4.74, "band_gap_eV": 0.0, "states_at_fermi_level_per_eV_per_atom": 0.57, "unenhanced_sommerfeld_coefficient_mJ_per_K2_per_mol_of_atoms": 1.35, "density_g_per_cm3": 7.63, "volume_Å3_per_atom": 14.35, "magnetic_order": "ferromagnetic", "kind_of_order_is_decided_in_this_method": true, "net_moment_μB_per_formula_unit": 5.41, "dimensions_of_bonding": 3, "is_polar": true, "nearest_neighbours_Å": {"Ni–Ni": 2.43, "Mn–Ni": 2.77, "Y–Ni": 2.78}, "neighbours": {"Y1": "12 Ni (3 at 2.78, 3 at 2.89 and 6 at 2.95 Å), 3 Mn at 2.96 Å and 1 Y at 3.13 Å", "Y2": "12 Ni (9 at 2.91 and 3 at 2.97 Å) and 4 Y (3 at 3.12 and 1 at 3.13 Å)", "Y3": "12 Ni (6 at 2.83, 3 at 2.94 and 3 at 3.12 Å), 1 Mn at 2.96 Å and 3 Y at 3.12 Å", "Mn": "12 Ni (3 at 2.77, 3 at 2.88 and 6 at 2.94 Å) and 4 Y at 2.96 Å", "Ni1": "6 Ni (3 at 2.43 and 3 at 2.47 Å), 3 Mn at 2.88 Å and 3 Y at 2.89 Å [icosahedron]", "Ni2": "6 Ni (3 at 2.50 and 3 at 2.52 Å) and 6 Y (3 at 2.91 and 3 at 2.94 Å) [icosahedron]", "Ni3": "6 Ni (2 at 2.45, 1 at 2.47 and 3 at 2.50 Å), 1 Mn at 2.77 Å and 5 Y (2 at 2.91, 2 at 2.95 and 1 at 3.12 Å) [icosahedron]", "Ni4": "6 Ni at 2.43 to 2.52 Å, 4 Y (1 at 2.78, 2 at 2.83 and 1 at 2.97 Å) and 2 Mn at 2.94 Å [icosahedron]"}, "lowest_mixture_of_other_formulas": [{"formula": "Y15Ni32", "space_group": "F-43m", "share_of_atoms": 0.603, "formation_energy_eV_per_atom": -0.371, "structure_is_from": "the Materials Project"}, {"formula": "YNi3", "space_group": "R-3m", "share_of_atoms": 0.231, "formation_energy_eV_per_atom": -0.349, "structure_is_from": "the Materials Project"}, {"formula": "MnNi", "space_group": "Pm-3m", "share_of_atoms": 0.167, "formation_energy_eV_per_atom": -0.292, "structure_is_from": "the Materials Project"}], "energy_above_that_mixture_meV_per_atom": 14}, "notes_on_the_results": {"notes": ["The relaxed crystal is itself among the listed phases, one from Alexandria."]}, "run_times": {"relaxation_and_ground_state": ["The learned potential PET-OMat, first guess at the structure, which DFT may not use (12 atoms): 9 s on 4 vCPUs (Intel Xeon).", "r²SCAN single point, 3 runs (12 atoms, spin-polarised): from 17 s (64 k-points) to 29 s (256 k-points, light settings) on 4 vCPUs (AMD EPYC), summing to 74 s.", "r²SCAN single point, 8 runs (spin-polarised): from 22 s (12 atoms, 500 k-points) to 92 s (48 atoms, 196 k-points) on 16 vCPUs (AMD EPYC), summing to 5.9 min.", "r²SCAN relaxation (12 atoms, 256 k-points, spin-polarised, 5 steps): 23 s on 16 vCPUs (AMD EPYC).", "r²SCAN single point with band energies (12 atoms, 784 k-points, bands at 150 k-points, spin-polarised): 51 s on 16 vCPUs (AMD EPYC).", "Together these used 2.0 vCPU-hours."]}}